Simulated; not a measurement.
{"formula": "AgAuTeSe3", "space_group": "P2_1/m", "property": "point defect", "of": {"defect": "Au vacancy"}, "method": {"name": "r²SCAN+rVV10 supercell at one k-point, searched from several starting structures in PBEsol, corrected for its size, and set against HSE06's band edges", "program": "VASP 6.6.1, with our DFT code for the band edges and the permittivity, and pydefect 0.10.1 for the correction", "known_error": "This sort of defect wasn't checked systematically, but donors' levels deeper than 0.1 eV were 0.4 eV from measured ones on average, and anion vacancies' 0.6 eV; formation energies were 0.5 eV off for Schottky and Frenkel pairs, nearly all in halides, and a like calculation of neutral oxygen vacancies was 0.8 eV off; those tests had no host whose gap r²SCAN closes."}, "notes": ["Charges from +1 to −3 were calculated, in a supercell of 48 atoms whose images lie 11.6 Å apart. There, at one mean-value k-point, away from Γ, VASP relaxed 16 defect structures with PBEsol, and then, with r²SCAN+rVV10, the best at each charge that the defect held. A relaxation stops, often at its first step in the second functional, once it is predicted to gain under 4 meV more in the first or 8 meV in the second, and that gain is counted. One that runs out of steps may have up to 50 meV left. The size correction (after Kumagai and Oba) uses a static permittivity of 11 to 28 by axis, from our DFT code's perturbation theory with r²SCAN. That functional gives this crystal next to no gap, so the permittivity is a rough one, from a coarse k-mesh that avoids the points of high symmetry, and with the response to a field in HSE06.", "The remaining notes are on the crystal's structure and ground state.", "r²SCAN+rVV10 puts Cu's and Ag's filled d levels too high, so such a compound's gap is typically 0.6 to 1.1 eV too narrow, and can close."], "caution": "Some of these results are doubtful; see the notes after them.", "structure": {"cell": {"a": 4.437, "b": 7.856, "c": 8.646, "beta": 96.69}, "sites": [["Ag", "2e", 0.4893, 0.25, 0.6482], ["Au", "2a", 0, 0, 0], ["Te", "2e", 0.3828, 0.25, 0.9502], ["Se", "2e", 0.3977, 0.25, 0.35], ["Se", "4f", 0.0628, 0.0102, 0.2923]], "relaxed_in": "r²SCAN+rVV10", "starting_structure": "a calculated one, made by putting other elements into a structure from the Materials Project or the Crystallography Open Database and relaxing it with the learned potential PET-OMat"}, "values": {"host_band_gap_eV": 0.22, "stable_charges": [1, -1], "further_charges_may_be_stable": true, "transition_levels": [{"charges": "+1/-1", "above_valence_band_eV": 0.15, "below_conduction_band_eV": 0.07}], "formation_energy_with_fermi_level_at_valence_band_top_eV": {"+1": 0.95, "-1": 1.26, "-2": 2.15}, "formation_energy_with_fermi_level_in_mid_gap_eV": 1.06, "growth_for_these_energies": {"favours_the_defect": "most", "chemical_potentials_from_elements_at_0_K_eV": {"Au": -0.2}, "in_equilibrium_with": ["the phases into which the crystal would decompose, in its place", "solid AgSe₂ (structure by analogy)", "solid Ag₂Se from the Materials Project", "solid AgAuSe₄ (structure by analogy)"]}}, "ground_state": {"method": "r²SCAN+rVV10", "program": "our DFT code", "energy_above_hull_meV_per_atom": 36, "magnetic_order": "none"}, "notes_on_the_results": {"notes": ["Aligned by the mean electrostatic potential, HSE06's valence-band top lies 0.25 eV below r²SCAN+rVV10's, and its conduction-band bottom 0.07 eV above r²SCAN+rVV10's, whose bands overlap by 0.10 eV with the supercell's settings. Since its bands meet or nearly do, r²SCAN+rVV10's edges needn't be the same states as HSE06's, so whatever rests on them is rough. Spin–orbit coupling is left out, and may narrow that gap by up to a few tenths of an eV. Unless it is said below, a deep level stays put while those edges move, so its depth changes by that edge's shift.", "The level (+1/−1) takes more than one electron at once, but there the charge 0 lies 0.05 eV higher by a hydrogen-like estimate, so near that a negative U isn't shown.", "At a charge of −1, its 2 nearest Se (at first 2.51 Å away) move about 0.45 Å inwards, and its 2 nearest Te (at first 2.66 Å away) move about 0.55 Å inwards, and one Se and one Te have formed a bond of 3.06 Å. At a charge of +1, its 2 nearest Se (at first 2.51 Å away) move about 0.4 Å outwards, and its 2 nearest Te (at first 2.66 Å away) move about 0.7 Å inwards.", "These energies put the crystal 36 meV per atom above its competing phases of other formulas, so it is taken as level with them, which narrows the chemical potentials' range or fixes them.", "With the Fermi level at the valence-band top, the formation energy is 3.08 eV at a charge of −3. By these runs that charge is never stable, and in a larger cell the defect may not keep it.", "At a charge of −2, where it isn't stable, the last carriers may be the band's own, which only so small a cell holds near the defect. The level (+1/−1) lies so near the conduction-band bottom that the charge −1 may not be stable."]}, "run_times": {"this_property": ["Our DFT code, r²SCAN single point, 2 runs (12 atoms): 9 s (45 k-points) and 44 s (300 k-points) on 4 vCPUs (Intel Xeon 6975P-C).", "Our DFT code, r²SCAN single point with band energies, 3 runs (12 atoms): from 22 s (160 k-points, bands at 10 k-points) to 40 s (160 k-points, bands at 248 k-points) on 4 vCPUs, summing to 85 s.", "Our DFT code, HSE06 single point with band energies (12 atoms, 54 k-points, bands at 7 k-points): 5.2 min on 16 vCPUs (Intel Xeon Platinum 8488C).", "Our DFT code, HSE06 single point (12 atoms, 54 k-points): 3.8 min on 16 vCPUs (AMD EPYC).", "Our DFT code, r²SCAN DFPT permittivity and Born charges with their ground state, stopped by an error (12 atoms, 45 k-points): 8.2 min on 16 vCPUs (Intel Xeon).", "Our DFT code, HSE06 DFPT permittivity and Born charges with their ground state (12 atoms, 45 k-points): 31 min on 32 vCPUs (AMD EPYC).", "Our DFT code, r²SCAN DFPT Γ-point phonons with their ground state (12 atoms, 45 k-points): 69 min on 4 vCPUs (Intel Xeon 6975P-C).", "pydefect, finite-size charge corrections, 17 runs: 2 to 3 s each on 4 vCPUs, summing to 37 s.", "Its runs, timed or not, include those on the perfect crystal, and any on an element, but not those behind its hull of competing phases."]}}